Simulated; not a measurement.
{"formula": "CsK3Br4", "space_group": "Cmmm", "property": "spin–orbit splittings at the band edges", "method": {"name": "r²SCAN with spin–orbit coupling", "program": "dft", "known_error": "In our tests on 11 semiconductors with no atom heavier than tellurium, r²SCAN's split-off energies were typically 5% under the measured ones (in Carrier and Wei, arXiv:cond-mat/0403409), while its gaps are usually too narrow, and its spin splittings have had only one test against measurement (Sakano et al., arXiv:1205.3005)."}, "notes": ["The bands, and so the gap, were made self-consistent with spin–orbit coupling, with no atom moved.", "The crystal has an inversion, which with time reversal keeps every level twofold, so no band's spins are split.", "The remaining notes are on the crystal's structure and ground state.", "The gap of a halide in r²SCAN+rVV10 is typically 25 to 35% too narrow, by our tests."], "caution": "Some of these results are doubtful; see the notes after them.", "structure": {"cell": {"a": 9.562, "b": 13.461, "c": 4.733}, "sites": [["Cs", "2a", 0, 0, 0], ["K", "2b", 0.5, 0, 0], ["K", "4f", 0.25, 0.25, 0.5], ["Br", "4h", 0.2697, 0, 0.5], ["Br", "4i", 0, 0.2594, 0]], "relaxed_in": "r²SCAN+rVV10", "starting_structure": "a calculated one from the Alexandria database"}, "values": {"r²SCAN_gap_without_the_coupling_eV": 4.97, "r²SCAN_gap_with_the_coupling_eV": 4.82, "valence_top_at": "Γ", "conduction_bottom_at": "Γ", "valence_spin_splitting_meV": 0, "valence_spin_splitting_coefficient_α_eV_Å": 0, "conduction_spin_splitting_meV": 0, "conduction_spin_splitting_coefficient_α_eV_Å": 0}, "ground_state": {"method": "r²SCAN+rVV10", "program": "dft", "energy_above_hull_meV_per_atom": 27, "magnetic_order": "none"}, "notes_on_the_results": {"notes": ["Without the coupling, the valence edge at Γ has three levels within 46 meV. With it, the second pair of levels there lies 37 meV lower than the first, and the third 292 meV lower. The closest fit to one threefold level has a split-off energy of 272 meV. That doesn't count as a value, since without the coupling another level lies only 251 meV beyond them, and may be among those pairs.", "Without the coupling, the conduction edge isn't a threefold level that lies clear of the other bands, so it gets no split-off energy."]}, "run_times": {"this_property": ["r²SCAN single point, 2 runs (8 atoms): 7 s (32 k-points) and 11 s (120 k-points) on 4 vCPUs (Intel Xeon).", "r²SCAN single point with band energies, 2 runs (8 atoms, 32 k-points): 11 s (bands at 4 k-points) and 19 s (bands at 64 k-points) on 4 vCPUs (Intel Xeon).", "r²SCAN+SOC single point with band energies (8 atoms, 32 k-points, with a search for the band edges over many further k-points): 4 s on 16 vCPUs (AMD EPYC).", "Together these used 4.3 vCPU-minutes."]}}